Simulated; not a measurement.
{"formula": "Ba4Zr3S10", "space_group": "I4/mmm", "property": "band gap under pressure", "method": {"name": "r²SCAN+rVV10, from cells of slightly less and more volume with the shape and atoms relaxed, at 0 K", "program": "dft", "known_error": "In our tests of r²SCAN on nine mostly stiff crystals without moments, the gap's dE/d ln V was on average 1.0 eV from the measured one and its dE/dP 7 meV per GPa, though a soft crystal's error per GPa can be many times that."}, "caution": "The crystal's structure or ground state is in some doubt; see the notes after the results.", "structure": {"cell": {"a": 5.001, "c": 35.61}, "sites": [["Ba", "4e", 0, 0, 0.3001], ["Ba", "4e", 0, 0, 0.4322], ["Zr", "2a", 0, 0, 0], ["Zr", "4e", 0, 0, 0.143], ["S", "4c", 0, 0.5, 0], ["S", "4e", 0, 0, 0.0705], ["S", "4e", 0, 0, 0.2132], ["S", "8g", 0, 0.5, 0.1392]], "relaxed_in": "r²SCAN+rVV10", "starting_structure": "a calculated one from the Materials Project"}, "values": {"gap_slope_with_pressure_meV_per_GPa": -27.6, "gap_slope_with_log_volume_eV": 1.93, "least_direct_gap_slope_with_log_volume_eV": 2.54, "hydrostatic_bulk_modulus_GPa": 69.8}, "ground_state": {"method": "r²SCAN+rVV10", "program": "dft", "energy_above_hull_meV_per_atom": 13, "band_gap_eV": 0.73, "magnetic_order": "none"}, "notes_on_the_results": {"notes": ["With 2% less and more volume (steps of 0.02 in ln V), and the shape and atoms relaxed, the pressure changes by +1.46 and −1.33 GPa, which is a bulk modulus of 69.8 GPa. Each 1% of volume changes a by 0.32% and c by 0.36%.", "The r²SCAN+rVV10 gap changes by −41 meV when squeezed and by +36 meV when stretched, so dE/d ln V is 1.93 eV and dE/dP is −27.6 meV per GPa.", "The least direct gap changes by −54 meV when squeezed and by +48 meV when stretched, so its dE/d ln V is 2.54 eV and its dE/dP is −36.4 meV per GPa.", "The remaining notes are on the crystal's structure and ground state.", "At its size, the gap in r²SCAN+rVV10 is typically 20 to 40% too narrow, by our tests, and can be under half the real one."]}, "run_times": {"this_property": ["r²SCAN+rVV10 relaxation in a fixed cell, 5 runs (17 atoms, 128 k-points): from 13 s (3 steps) to 22 s (5 steps) on 16 vCPUs (AMD EPYC), summing to 85 s.", "r²SCAN+rVV10 single point with band energies, 3 runs (17 atoms, 49 k-points, bands at 24 k-points): 6 to 8 s each on 16 vCPUs (AMD EPYC), summing to 21 s.", "Together these used 28 vCPU-minutes."]}}